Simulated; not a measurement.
{"formula": "CsPbI3", "space_group": "Pnma", "property": "an insulator's band gap by Slater's half-occupation idea, a semilocal stand-in for GW", "method": {"name": "the DFT-1/2 method, starting from the crystal as relaxed in r²SCAN+rVV10", "program": "VASP 6.6.1; Quantum ESPRESSO 7.5 for the free atoms' tabulated potentials", "run_in": "PBEsol-1/2", "in_general": "Ferreira, Marques and Teles's method (2008) adds to PBEsol the change in an atom's potential on losing half an electron, cut off to give the widest gap. It is self-consistent, without spin–orbit coupling. Quantum ESPRESSO's atomic code gives that change in the potential, and VASP the levels. Our own scripts trim the change, add it to the PAW data, choose the shells and radii, and find the band edges.", "caveats": ["Its base functional and its rule for d shells were kept here partly because the alternatives overshot measured gaps further, and this crystal may have been among those compared.", "Two forms have this group. This is the black perovskite, and the yellow form is calculated apart."]}, "values": {"band_gap_in_PBEsol-1/2_in_eV": 3.02, "excess_of_the_least_direct_gap_over_the_band_gap_in_PBEsol-1/2_in_eV": 0}, "structure": {"cell": {"a": 9.057, "b": 12.462, "c": 8.275}, "sites": [["Cs", "4c", 0.09, 0.25, 0.4608], ["Pb", "4a", 0, 0, 0], ["I", "4c", 0.4975, 0.25, 0.5826], ["I", "8d", 0.1898, 0.5392, 0.6788]], "relaxed_in": "r²SCAN+rVV10", "starting_structure": "a measured one from the Crystallography Open Database"}, "notes_on_the_results": {"notes": ["Band gap in PBEsol-1/2, by VASP, on the structure that r²SCAN+rVV10 gave: 3.02 eV, direct, at Γ.", "In plain PBEsol, the valence top's projection on the atoms' orbitals is 63% I p and 36% Pb s. Half an electron was taken from each of I 5p and Pb 6s.", "The radii were scanned on a coarser k-mesh, where plain PBEsol gives a gap of 1.70 eV. Each shell was scanned with the other kept shells corrected. With I 5p's potential cut off at 1.78, 2.08 and 2.44 Å, the gap is 2.87, 3.02 and 2.86 eV, against 1.93 without it, so 2.07 Å was taken, at the peak of a curve through those. With Pb 6s's potential cut off at 0.98, 1.15 and 1.34 Å, the gap is 2.97, 3.02 and 2.95 eV, against 2.77 without it, so 1.13 Å was taken, at the peak of a curve through those.", "With the correction, the projection is 63% I p and 37% Pb s at the valence top, and 79% Pb p at the conduction bottom. Spin–orbit coupling, which is left out, would lower a bottom of Pb p and narrow the gap.", "Band gap in r²SCAN+rVV10 itself, by our DFT code in the ground state: 2.06 eV, direct, at Γ."]}, "run_times": {"this_calculation": ["VASP, PBEsol-1/2 ground state and band-edge search, with the coarser runs that choose the correction (20 atoms, 18 k-points): 19 min on 16 vCPUs (AMD EPYC)."]}}